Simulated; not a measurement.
{"formula": "La2Au4SnSb", "space_group": "P-3m1", "property": "relaxed structure and formation energy", "method": {"name": "r²SCAN", "program": "dft", "known_error": "On alloys and other crystals with few anions or none in our tests, it missed measured formation enthalpies by 0.05 eV per atom and volumes by 1.5% on average. Its competing phases and elements may have used any of our builds. Put on one zero, their energies agreed within 0.13 meV per atom in nine of ten, but about one magnetic run in fifty ended in another state."}, "notes": ["A learned potential took the relaxation's first steps, and DFT finished it. No distortion of lower symmetry was looked for, except any that an order of spins or orbitals brings, so the crystal may be unstable against one.", "The values with spin–orbit coupling rest on a further run, with no atom moved. All the others leave it out.", "The hull is built from a list of measured and predicted phases of these elements, in the same method. Most of those were relaxed by a learned potential and then loosely by DFT, which in a few left the potential's cell as it was.", "In our tests the cohesive energies of 22 transition metals missed by 0.4 eV per atom on average, and a compound carries its elements' errors in proportion.", "The states at the Fermi level are averaged over about 0.1 eV.", "A label such as Au1 counts that element's sites, in the structure's order.", "Our list of phases has no other structure of this formula, so none was compared.", "r²SCAN puts grey tin, the reference for Sn, about 0.1 eV per atom too far below white tin, the metal (against the real difference in Mehl et al., arXiv:2010.07168). So a metal's formation energy can be about 0.1 eV too high for each Sn atom, as our fit to measured intermetallics also finds, with a wide scatter. That changes its energy above the hull only where elemental Sn is a competing phase."], "values": {"formation_energy_eV_per_atom": -0.822, "energy_above_hull_meV_per_atom": 21, "cohesive_energy_eV_per_atom": 4.24, "band_gap_eV": 0.0, "states_at_fermi_level_per_eV_per_atom": 0.36, "unenhanced_sommerfeld_coefficient_mJ_per_K2_per_mol_of_atoms": 0.85, "density_g_per_cm3": 11.2, "volume_Å3_per_atom": 24.21, "magnetic_order": "none", "formation_energy_with_spin_orbit_eV_per_atom": -0.825, "band_gap_with_spin_orbit_eV": 0.0, "states_at_fermi_level_with_spin_orbit_per_eV_per_atom": 0.37, "dimensions_of_bonding": 3, "is_polar": false, "nearest_neighbours_Å": {"Au–Au": 2.9, "Au–Sn": 2.92, "Au–Sb": 2.96, "La–Au": 3.08}, "neighbours": {"La": "8 Au at 3.08 to 3.43 Å, 3 Sb at 3.66 Å and 3 Sn at 3.70 Å", "Au1": "4 Au (1 at 2.90 and 3 at 3.47 Å), 3 Sb at 2.96 Å and 4 La (3 at 3.08 and 1 at 3.43 Å)", "Au2": "4 Au (1 at 2.90 and 3 at 3.31 Å), 3 Sn at 2.92 Å and 4 La (3 at 3.18 and 1 at 3.36 Å)", "Sn": "6 Au at 2.92 Å and 6 La at 3.70 Å", "Sb": "6 Au at 2.96 Å and 6 La at 3.66 Å"}, "lowest_mixture_of_other_formulas": [{"formula": "La14Au51", "space_group": "P-6", "share_of_atoms": 0.358, "formation_energy_eV_per_atom": -0.712, "structure_is_from": "the Materials Project"}, {"formula": "La3Au3Sb4", "space_group": "I-43d", "share_of_atoms": 0.312, "formation_energy_eV_per_atom": -1.086, "structure_is_from": "the Materials Project"}, {"formula": "LaAu2Sn2", "space_group": "P2_1/m", "share_of_atoms": 0.23, "formation_energy_eV_per_atom": -0.669, "structure_is_from": "our own calculations"}, {"formula": "LaAuSn", "space_group": "P6_3mc", "share_of_atoms": 0.099, "formation_energy_eV_per_atom": -0.956, "structure_is_from": "the Materials Project"}], "energy_above_that_mixture_meV_per_atom": 21}, "structure": {"cell": {"a": 4.804, "c": 9.691}, "sites": [["La", "2d", "1/3", "2/3", 0.2532], ["Au", "2d", "1/3", "2/3", 0.6075], ["Au", "2d", "1/3", "2/3", 0.9068], ["Sn", "1a", 0, 0, 0], ["Sb", "1b", 0, 0, 0.5]], "relaxed_in": "r²SCAN", "before_relaxation": {"source": "a calculated one from the Open Quantum Materials Database", "space_group": "P-3m1", "cell": {"a": 4.855, "c": 9.634}, "sites": [["La", "2d", "1/3", "2/3", 0.2549], ["Au", "2d", "1/3", "2/3", 0.6061], ["Au", "2d", "1/3", "2/3", 0.907], ["Sn", "1a", 0, 0, 0], ["Sb", "1b", 0, 0, 0.5]]}}, "notes_on_the_results": {"notes": ["The formation energy is relative to double hcp La, fcc Au, grey Sn and rhombohedral Sb.", "No lower state came from starting with parallel spins."]}, "run_times": {"relaxation_and_ground_state": ["The learned potential PET-MAD, first guess at the structure, which DFT may not use (8 atoms): 12 s on 4 vCPUs (Intel Xeon).", "r²SCAN single point, 5 runs (8 atoms): from 9 s (243 k-points, light settings) to 16 s (243 k-points, spin-polarised, light settings) on 4 vCPUs (AMD EPYC), summing to 67 s.", "r²SCAN relaxation (8 atoms, 243 k-points, 4 steps): 8 s on 16 vCPUs (AMD EPYC).", "r²SCAN single point with band energies (8 atoms, 243 k-points, bands at 153 k-points): 10 s on 16 vCPUs (AMD EPYC).", "r²SCAN single point with density of states (8 atoms, 108 k-points, 864-point k-mesh for the density of states): 21 s on 4 vCPUs (AMD EPYC).", "r²SCAN+SOC single point with density of states (8 atoms, 108 k-points, 864-point k-mesh for the density of states): 14 s on 16 vCPUs (AMD EPYC).", "Together these used 15 vCPU-minutes."]}}